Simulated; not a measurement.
{"formula": "SrCaN2", "space_group": "C2/m", "property": "a calculation that gave no result", "of": {"calculation": "magnetocrystalline anisotropy", "settings": {"functional": "r2SCAN", "self-consistent": false}}, "method": {"name": "magnetocrystalline anisotropy, for the crystal as relaxed in r²SCAN", "program": "dft"}, "notes": ["The remaining notes are on the crystal's structure and ground state.", "r²SCAN can choose the wrong magnetic order, or give one to a crystal that really has none."], "caution": "The crystal's structure or ground state is in some doubt; see the notes after the results.", "structure": {"cell": {"a": 13.348, "b": 3.723, "c": 6.477, "beta": 99.13}, "sites": [["Sr", "4i", 0.1387, 0, 0.3964], ["Ca", "4i", 0.3334, 0, 0.1266], ["N", "4i", 0.2593, 0, 0.7623], ["N", "4i", 0.4736, 0, 0.4119]], "relaxed_in": "r²SCAN", "starting_structure": "a calculated one, made by putting other elements into a structure from the Materials Project or the Crystallography Open Database and relaxing it with the learned potential PET-OMat"}, "ground_state": {"method": "r²SCAN", "program": "dft", "energy_above_hull_meV_per_atom": 5, "magnetic_order": "antiferromagnetic"}, "notes_on_the_results": {"notes": ["The anisotropy is not settled, since second variation couldn't be solved, and self-consistent runs alone aren't made for an order of so low a symmetry. The finest k-mesh has 48 points, with a smearing of 0.05 eV.", "The remaining notes are on the crystal's structure and ground state.", "Where a spin is spread over several atoms, as here, the gap in r²SCAN was typically about half of HSE06's in our tests."]}, "run_times": {"this_calculation": ["r²SCAN single point with force-theorem magnetic anisotropy, stopped by an error (16 atoms, 48 k-points, spin-polarised): 39 s on 16 vCPUs (AMD EPYC).", "r²SCAN single point (16 atoms, 48 k-points, spin-polarised): 10 s on 16 vCPUs (AMD EPYC).", "pymatgen, Ewald sums of magnetic dipoles: 1 s on 4 vCPUs (Intel Xeon).", "Together these used 13 vCPU-minutes."]}}